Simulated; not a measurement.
{"formula": "Ca2ScAg3", "space_group": "P4/mmm", "property": "electric field gradients and quadrupole couplings", "method": {"name": "r²SCAN", "program": "dft", "known_error": "In our tests on 74 crystals, 83 quadrupole couplings of various elements lay typically 10% from the measured ones, and within 25% four times in five, though small ones can be far off."}, "notes": ["The gradients are for atoms at rest. Vzz is the tensor's principal value of largest size. A coupling is the size of eQVzz/h, for the isotope's tabulated quadrupole moment Q (Stone, IAEA, INDC(NDS)-0833, 2021). A site's number counts its element's sites in the structure's order."], "caution": "Some of these results are doubtful; see the notes after them.", "values": {"sites": {"Ca": {"Vzz_1e21_V_per_m2": -1.03, "asymmetry": 0.0, "isotope": "43Ca", "quadrupole_coupling_size_MHz": 1.02, "highest_NQR_line_MHz": 0.218}, "Sc": {"Vzz_1e21_V_per_m2": 1.52, "asymmetry": 0.0, "Vzz_axis": "along c", "isotope": "45Sc", "quadrupole_coupling_size_MHz": 8.08, "highest_NQR_line_MHz": 1.73}, "Ag1": {"Vzz_1e21_V_per_m2": 1.81, "asymmetry": 0.0}, "Ag2": {"Vzz_1e21_V_per_m2": -1.96, "asymmetry": 0.0}}}, "structure": {"cell": {"a": 3.566, "c": 10.929}, "sites": [["Ca", "2g", 0, 0, 0.3232], ["Sc", "1a", 0, 0, 0], ["Ag", "1d", 0.5, 0.5, 0.5], ["Ag", "2h", 0.5, 0.5, 0.138]], "relaxed_in": "r²SCAN", "starting_structure": "a calculated one from the Alexandria database"}, "ground_state": {"method": "r²SCAN", "program": "dft", "energy_above_hull_meV_per_atom": 30, "magnetic_order": "none"}, "notes_on_the_results": {"notes": ["At Ca, Ag1 and Ag2, a coarser mesh of k-points may change the gradient by up to a quarter, or by 0.04 × 10²¹ V/m² where it is small."]}, "run_times": {"this_property": ["r²SCAN single point with electric field gradients (6 atoms, 2,890 k-points): 12 s on 16 vCPUs (AMD EPYC).", "r²SCAN single point with electric field gradients (6 atoms, 1,296 k-points): 17 s on 4 vCPUs (AMD EPYC).", "Together these used 4.3 vCPU-minutes."]}}